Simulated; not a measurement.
{"formula": "CoPt3O8", "space_group": "R-3m", "property": "lattice thermal conductivity", "of": {"temperature_K": 300}, "method": {"name": "the phonons' Boltzmann equation with three-phonon, four-phonon and isotope scattering but none by spins, and wave-like tunnelling between branches, on forces from r²SCAN+rVV10", "program": "The DFT code, phono3py 4.13 and FourPhonon 1.3, with our own scripts for the force constants", "known_error": "In our test of r²SCAN+rVV10 near 300 K on 14 crystals of layers or chains, and none of molecules, it was typically a factor of 1.4 from the measured value, and mostly too high. None of those was a metal or a magnet, or held hydrogen."}, "notes": ["The conductivity is a mean over directions, for the perfect lattice as it is at 0 K, whether or not that survives to this temperature.", "The force constants were fitted to the forces in 46 randomly displaced supercells, with Born charges found by perturbation theory with PBEsol+U, on the crystal as relaxed in that, with a U of 3.32 eV on Co.", "Across weak bonds the value is the least sure: in three layered crystals, other random supercells moved it by 11 to 24%, and the ratio of the best direction to the worst by up to 37%.", "The forces are those of the antiferromagnetic state that was calculated, at 0 K. Heat that the spins carry is left out, and so is their scattering of phonons. That scattering would lower the lattice's part, above all where the spins are disordered. In our test at 300 K, MnF₂, MnO and MnTe, and NiO and Fe₂O₃ with a U, came out at 0.7 to 1.4 times their measured conductivities, but Cr₂O₃ at 3.4 times.", "The strongest bonds set the cubic forces' share, which says little of a loosely held atom.", "The carriers' medians are weighted by the heat that each mode carries, and that of the free path needn't be the product of the other two. These medians follow whichever modes still carry the heat, so more scattering can raise them.", "The carriers' speed along a direction is only its part that way, and the figures that name no direction are of the mean.", "Branches are counted from the lowest at each wavevector.", "The phonons' mesh has 729 wavevectors, and a listed mode's share of the heat is that of all its equivalent wavevectors together. The modes nearest Γ also stand for the longer waves that the mesh misses, so their shares, and those of the lowest frequencies, depend on the mesh.", "The grains' walls are taken to scatter every phonon. The values by axis within one grain include tunnelling.", "The crystal is taken as perfectly ordered, and any mixing of its elements on one kind of site, as in a solid solution, would usually lower the conductivity, and greatly if their masses differ widely.", "An element's sites are numbered in the order in which the structure lists them.", "The heat capacity and the diffusivity too are the vibrations' alone.", "Wavevectors q are in the reciprocal axes of the conventional cell.", "The values leave out spin–orbit coupling.", "The remaining notes are on the crystal's structure and ground state.", "Without a U, the gap in r²SCAN+rVV10 of a compound with moments on an open d shell can be several times too narrow.", "r²SCAN+rVV10 can choose the wrong magnetic order, or give one to a crystal that really has none."], "caution": "The crystal's structure or ground state is in some doubt; see the notes after the results.", "structure": {"cell": {"a": 6.081, "c": 12.753}, "sites": [["Co", "3a", 0, 0, 0], ["Pt", "9e", 0.5, 0, 0], ["O", "6c", 0, 0, 0.2574], ["O", "18h", 0.1587, 0.8413, 0.0718]], "relaxed_in": "r²SCAN+rVV10", "starting_structure": "a calculated one from the Alexandria database"}, "values": {"conductivity_W_per_m_K": 94, "conductivity_by_axis_W_per_m_K": {"a": 140, "b": 140, "c": 5.1}, "isotopically_pure_conductivity_W_per_m_K": 96, "conductivity_in_100_nm_grains_W_per_m_K": 32, "conductivity_by_axis_within_one_100_nm_grain_W_per_m_K": {"a": 47, "b": 47, "c": 2.1}, "frequency_below_which_heat_is_carried_in_100_nm_grains_cm-1": {"50%": 116, "90%": 229}, "percent_of_heat_by_the_lowest_three_branches_in_100_nm_grains": 53, "lattice_thermal_diffusivity_mm2_per_s": 37, "isochoric_heat_capacity_MJ_per_m3_K": 2.53, "heat_carriers": {"median_free_path_nm": 220, "median_speed_km_per_s": 3.7, "median_lifetime_ps": 46, "percent_of_heat_capacity_that_carries_half_the_heat": 3.2}, "heat_carriers_along_the_best_direction": {"median_speed_km_per_s": 3.0, "median_lifetime_ps": 46, "percent_of_heat_capacity_that_carries_half_the_heat": 2.0}, "heat_carriers_along_the_worst_direction": {"median_speed_km_per_s": 1.1, "median_lifetime_ps": 65, "percent_of_heat_capacity_that_carries_half_the_heat": 0.43}, "frequency_below_which_heat_is_carried_cm-1": {"50%": 83, "90%": 181}, "percent_of_heat_by_frequency_cm-1": {"0 to 50": 23, "50 to 75": 17, "75 to 100": 21, "100 to 125": 14, "125 to 150": 9, "150 to 175": 5, "175 to 200": 4, "200 to 225": 3, "over 225": 5}, "percent_of_heat_by_branch": {"1": 14, "2": 26, "3": 33, "4": 8, "5": 5, "6": 3, "7 to 36": 11}, "modes_that_carry_the_most_heat": [{"branch": 3, "at": "q = (1/9, 0, 0)", "equivalent_wavevectors": 6, "frequency_cm-1": 44, "speed_km_per_s": 6.3, "lifetime_ps": 210, "percent_of_heat": 3.4}, {"branch": 3, "at": "q = (1/9, 0, 1/3)", "equivalent_wavevectors": 6, "frequency_cm-1": 46, "speed_km_per_s": 6.0, "lifetime_ps": 160, "percent_of_heat": 2.7}, {"branch": 3, "at": "q = (0, 1/9, 1/3)", "equivalent_wavevectors": 6, "frequency_cm-1": 46, "speed_km_per_s": 6.0, "lifetime_ps": 160, "percent_of_heat": 2.6}, {"branch": 3, "at": "q = (1/9, 1/9, 1/3)", "equivalent_wavevectors": 12, "frequency_cm-1": 77, "speed_km_per_s": 6.1, "lifetime_ps": 80, "percent_of_heat": 2.1}, {"branch": 2, "at": "q = (1/9, 0, 0)", "equivalent_wavevectors": 6, "frequency_cm-1": 27, "speed_km_per_s": 3.9, "lifetime_ps": 330, "percent_of_heat": 2.1}, {"branch": 2, "at": "q = (0, 1/9, 1/3)", "equivalent_wavevectors": 6, "frequency_cm-1": 30, "speed_km_per_s": 3.6, "lifetime_ps": 210, "percent_of_heat": 1.4}, {"branch": 2, "at": "q = (1/9, 0, 1/3)", "equivalent_wavevectors": 6, "frequency_cm-1": 28, "speed_km_per_s": 3.6, "lifetime_ps": 220, "percent_of_heat": 1.4}, {"branch": 3, "at": "q = (1/9, 1/9, 2/3)", "equivalent_wavevectors": 12, "frequency_cm-1": 79, "speed_km_per_s": 5.8, "lifetime_ps": 57, "percent_of_heat": 1.3}], "heat_capacity_weighted_anharmonic_linewidth_percent_of_frequency": 0.26, "cubic_forces_at_classical_thermal_displacements_percent_of_harmonic": 11, "four_phonon_percent_of_heat_carrying_phonons_scattering": 4, "tunnelling_percent_of_conductivity": 0}, "ground_state": {"method": "r²SCAN+rVV10", "program": "dft", "energy_above_hull_meV_per_atom": 98, "magnetic_order": "antiferromagnetic", "kind_of_order_is_decided_in_this_method": false}, "notes_on_the_results": {"notes": ["The conductivity would be 6% higher without four-phonon scattering, and 13% lower in the relaxation-time approximation.", "Our own correction for the longest sound waves, which phono3py's mesh samples poorly, gives 7% of the conductivity.", "By the fitted force constants, the lowest optical mode at Γ is 142 cm⁻¹, moving the atoms mostly along c, with 92% of its kinetic energy on Pt; and the lowest mode of the waves that double the cell, at q = (0, 0, 3/2), is 32 cm⁻¹, moving the atoms mostly perpendicular to c, with 76% of its kinetic energy on Pt and 16% on O (12% on O2). Under 40 cm⁻¹ the fit can be off by tens of cm⁻¹, and can hide a weak instability. A mode can be low because its atoms are heavy, so these shares needn't show which atom is held most loosely.", "A separate calculation of its harmonic spectrum, by frozen waves, found no imaginary mode at its own wavevectors.", "The remaining notes are on the crystal's structure and ground state.", "The magnetic order is undecided, since the lowest states are too close to rank with confidence."]}, "run_times": {"this_property": ["Drawing of randomly displaced supercells: 2 s on 4 vCPUs (AMD EPYC).", "r²SCAN+rVV10 single point, 50 runs (spin-polarised): from 30 s (72 atoms, 2×2×2 k-mesh) to 2.7 min (120 atoms, 2×2×2 k-mesh) on 16 vCPUs, summing to 66 min.", "PBEsol+U single point, 4 runs (24 atoms, spin-polarised): from 6 s to 11 s (both of those: 32 k-points) on 4 vCPUs (AMD EPYC), summing to 31 s.", "PBEsol+U single point (24 atoms, 200 k-points, spin-polarised): 11 s on 16 vCPUs (AMD EPYC).", "PBEsol+U search for the lowest filling of the orbitals, 2 runs (24 atoms, 16 k-points, spin-polarised, light settings): 10 to 27 s each on 4 vCPUs (AMD EPYC).", "PBEsol+U relaxation, 3 runs (24 atoms, spin-polarised): from 9 s (64 k-points, 2 steps) to 25 s (108 k-points, 9 steps) on 16 vCPUs (AMD EPYC), summing to 50 s.", "PBEsol+U single point with band energies, 2 runs (24 atoms, 196 k-points, spin-polarised): 16 s (bands at 41 k-points) and 22 s (bands at 50 k-points) on 16 vCPUs (AMD EPYC).", "PBEsol+U DFPT permittivity and Born charges with their ground state (24 atoms, 196 k-points, further k-points of its own for the field's response, spin-polarised): 92 s on 16 vCPUs (AMD EPYC).", "phono3py and FourPhonon, phonon Boltzmann transport with three-phonon scattering and randomly sampled four-phonon processes, after a fit of force constants to given forces (12 atoms, 729 three-phonon q-points): 3.8 min on 16 vCPUs (Intel Xeon).", "Together these used 20 vCPU-hours."]}}